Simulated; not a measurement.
{"formula": "HfRu3Ga2", "space_group": "P-3m1", "property": "Bader charges", "method": {"name": "r²SCAN, with Bader's analysis of the density", "program": "our DFT code", "known_error": "In our tests on over 100 crystals, our DFT code's and VASP's mean charges of an element differed by 0.01 e in the median, and by about 0.3 e at most, in perchlorates, where our DFT code's match a calculation with all the electrons."}, "notes": ["Sites are numbered by element in the order of the structure's list, and are given only where an element's atoms differ by 0.05 e or more.", "A Bader charge is not an oxidation state: in a salt it's usually smaller, and in an alloy it also counts how the atoms share the space.", "Our own script averages the atoms' charges, and gives any maximum of the density on a bond between two like atoms of a non-metal or metalloid to those atoms.", "Electrons between the atoms, as in an electride, count as an atom's unless the density has a maximum there.", "The values leave out spin–orbit coupling."], "values": {"mean_charges_e": {"Hf": 1.65, "Ru": -0.78, "Ga": 0.34}, "charges_of_unlike_sites_e": {"Ru1": -0.67, "Ru2": -0.83}, "mean_basin_volumes_Å3": {"Hf": 11.7, "Ru": 17.2, "Ga": 12.0}}, "structure": {"cell": {"a": 4.377, "c": 5.269}, "sites": [["Hf", "1a", 0, 0, 0], ["Ru", "1b", 0, 0, 0.5], ["Ru", "2d", "1/3", "2/3", 0.1894], ["Ga", "2d", "1/3", "2/3", 0.6825]], "relaxed_in": "r²SCAN", "starting_structure": "a calculated one from the Alexandria database"}, "ground_state": {"method": "r²SCAN", "program": "our DFT code", "energy_above_hull_meV_per_atom": 0, "magnetic_order": "none"}, "run_times": {"this_property": ["Our DFT code, r²SCAN single point with Bader charges (6 atoms, 1,152 k-points): 25 s on 4 vCPUs (AMD EPYC)."]}}